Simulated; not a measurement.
{"formula": "MnPt5Cu2", "space_group": "I4/mmm", "property": "relaxed structure and formation energy", "method": {"name": "r²SCAN", "program": "our DFT code", "known_error": "On magnetic metals in our tests, it missed measured formation enthalpies by 0.08 eV per atom and volumes by 2% on average. Its competing phases and elements may have used any of our builds. Put on one zero, their energies agreed within 0.13 meV per atom in nine of ten, but about one magnetic run in fifty ended in another state."}, "notes": ["A learned potential took the relaxation's first steps, and DFT finished it. No distortion of lower symmetry was looked for, except any that an order of spins or orbitals brings, so the crystal may be unstable against one.", "The values with spin–orbit coupling rest on a further run, with no atom moved and the spins started along c. All the others leave it out. In our tests on six compounds, our DFT code and VASP differed by 0.01 eV per atom on average in the coupling's effect on the formation energy.", "The hull is built from a list of measured and predicted phases of these elements, in the same method. Most of those were relaxed by a learned potential and then loosely by DFT, which in a few left the potential's cell as it was.", "In our tests the cohesive energies of 22 transition metals missed by 0.4 eV per atom on average, and a compound carries its elements' errors in proportion.", "The states at the Fermi level are averaged over about 0.1 eV.", "A label such as Pt1 counts that element's sites, in the structure's order.", "The formation energy is relative to antiferromagnetic δ-Mn (lower in r²SCAN than its usual form), fcc Pt and fcc Cu.", "Our list of phases has no other structure of this formula, so none was compared.", "r²SCAN can give a metal moments that are too large, or that the real one lacks, and can choose the wrong order."], "values": {"formation_energy_eV_per_atom": -0.329, "energy_above_hull_meV_per_atom": 20, "cohesive_energy_eV_per_atom": 5.26, "band_gap_eV": 0.0, "states_at_fermi_level_per_eV_per_atom": 0.59, "unenhanced_sommerfeld_coefficient_mJ_per_K2_per_mol_of_atoms": 1.38, "density_g_per_cm3": 16.89, "volume_Å3_per_atom": 14.23, "magnetic_order": "ferromagnetic", "kind_of_order_is_decided_in_this_method": true, "net_moment_μB_per_formula_unit": 5.45, "formation_energy_with_spin_orbit_eV_per_atom": -0.311, "band_gap_with_spin_orbit_eV": 0.0, "states_at_fermi_level_with_spin_orbit_per_eV_per_atom": 0.68, "dimensions_of_bonding": 3, "is_polar": false, "nearest_neighbours_Å": {"Pt–Cu": 2.63, "Mn–Pt": 2.76, "Pt–Pt": 2.76}, "neighbours": {"Mn": "12 Pt (8 at 2.76 and 4 at 2.77 Å) [cuboctahedron]", "Pt1": "8 Pt at 2.76 Å and 4 Mn at 2.77 Å [cuboctahedron]", "Pt2": "4 Cu (2 at 2.63 and 2 at 2.65 Å), 2 Mn at 2.76 Å and 6 Pt (2 at 2.76 and 4 at 2.77 Å) [cuboctahedron]", "Cu": "8 Pt (4 at 2.63 and 4 at 2.65 Å) and 4 Cu at 2.77 Å [cuboctahedron]"}, "shortest_distances_of_other_pairs_Å": {"Mn–Cu": 3.72, "Mn–Mn": 3.91}, "lowest_mixture_of_other_formulas": [{"formula": "PtCu", "space_group": "R-3m", "share_of_atoms": 0.5, "formation_energy_eV_per_atom": -0.184, "structure_is_from": "the Materials Project"}, {"formula": "MnPt3", "space_group": "Pm-3m", "share_of_atoms": 0.5, "formation_energy_eV_per_atom": -0.515, "structure_is_from": "the Materials Project"}], "energy_above_that_mixture_meV_per_atom": 20}, "structure": {"cell": {"a": 3.915, "c": 14.855}, "sites": [["Mn", "2a", 0, 0, 0], ["Pt", "2b", 0, 0, 0.5], ["Pt", "8g", 0, 0.5, 0.1306], ["Cu", "4e", 0, 0, 0.2506]], "relaxed_in": "r²SCAN", "before_relaxation": {"source": "a calculated one from the Alexandria database", "space_group": "I4/mmm", "cell": {"a": 3.939, "c": 15.04}, "sites": [["Mn", "2a", 0, 0, 0], ["Pt", "2b", 0, 0, 0.5], ["Pt", "8g", 0, 0.5, 0.1297], ["Cu", "4e", 0, 0, 0.2506]]}}, "run_times": {"relaxation_and_ground_state": ["The learned potential PET-OMat, first guess at the structure, which DFT may not use (8 atoms): 6 s on 4 vCPUs (Intel Xeon).", "Our DFT code, r²SCAN single point, 8 runs (spin-polarised): from 9 s (8 atoms, 72 k-points) to 28 s (8 atoms, 800 k-points) on 4 vCPUs (AMD EPYC), summing to 2.5 min.", "Our DFT code, r²SCAN single point, 4 runs (spin-polarised): from 11 s (16 atoms, 200 k-points, light settings) to 50 s (32 atoms, 144 k-points, light settings) on 16 vCPUs (AMD EPYC), summing to 1.8 min.", "Our DFT code, r²SCAN relaxation, 3 runs (spin-polarised): from 12 s (8 atoms, 400 k-points, 5 steps) to 26 s (16 atoms, 392 k-points, 4 steps) on 16 vCPUs (AMD EPYC), summing to 53 s.", "Our DFT code, r²SCAN single point with band energies (8 atoms, 784 k-points, bands at 172 k-points, spin-polarised): 16 s on 16 vCPUs (AMD EPYC).", "Our DFT code, r²SCAN single point with density of states (8 atoms, 243 k-points, 1,944-point k-mesh for the density of states, spin-polarised): 12 s on 16 vCPUs (AMD EPYC).", "Our DFT code, r²SCAN+SOC single point with density of states (8 atoms, 243 k-points, 1,944-point k-mesh for the density of states): 31 s on 16 vCPUs (AMD EPYC).", "Together these used 69 vCPU-minutes."]}}